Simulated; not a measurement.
{"formula": "CuGePSe", "space_group": "R3m", "property": "optical response and colour of a metal", "method": {"name": "r²SCAN", "program": "dft", "known_error": "In our tests on 21 metals, its reflectance near 633 nm missed the measured one by 4 percentage points in the median, but by 19 to 28 in copper, TiN and AuAl₂, and in an earlier test by 38 in VN."}, "notes": ["The spectrum is that of independent particles, without local fields or spin–orbit coupling. The free electrons' damping isn't calculated, but taken as 0.1 eV. The transitions between bands are smeared by 0.1 eV, and their lifetimes, which would smooth peaks and dips, are left out.", "A reflectance is a flat surface's at normal incidence, and the colour is that of its mirror reflection in daylight. They and ε are means over polarisations. The film is free-standing and has that mean ε, and the sunlight is AM1.5G. The sphere is far smaller than the wavelength, and a value for a range is a mean over photon energy. The dip is the lowest clear local minimum from 390 to 750 nm, and its place is only rough.", "r²SCAN puts the filled d bands of Cu too high, so any transitions from them begin too low, in a true metal by some tenths of an eV.", "The remaining notes are on the crystal's structure and ground state.", "r²SCAN puts Cu's and Ag's filled d levels too high, so such a compound's gap is typically 0.6 to 1.1 eV too narrow, and can close."], "caution": "Some of these results are doubtful; see the notes after them.", "structure": {"cell": {"a": 3.845, "c": 19.057}, "sites": [["Cu", "3a", 0, 0, 0], ["Ge", "3a", 0, 0, 0.4991], ["P", "3a", 0, 0, 0.1153], ["Se", "3a", 0, 0, 0.6228]], "relaxed_in": "r²SCAN", "starting_structure": "a calculated one from the Materials Project"}, "values": {"unscreened_plasma_energy_of_free_electrons_eV": null, "polarisation_of_plasmon_and_onset": "none, as they are those of the mean ε", "lowest_plasmon_eV": null, "interband_onset_eV": null, "reflectance_percent": {"450 nm": 36, "550 nm": 34, "633 nm": 30, "650 nm": 29}, "permittivity_at_633_nm": {"ε1": 9.8, "ε2": 4.8}, "dip_in_reflectance": {"wavelength_nm": 710, "reflectance_percent": 29}, "interband_ε2": {"0.5 eV": 7.4, "0.75 eV": 6.5, "1 eV": 7.8, "1.25 eV": 8.8, "1.5 eV": 7.6, "2 eV": 4.7, "3 eV": 10, "5 eV": 12}, "colour_CIELAB": {"L*": 64, "a*": -3, "b*": -4, "C*": 5}, "sunlight_absorbed_by_an_opaque_piece_percent": 66, "daylight_through_a_10_nm_film_percent": 47, "width_of_hyperbolic_range_eV": 0.0, "absorption_of_a_small_sphere_in_water_um2_per_um3": {"400 to 700 nm": 7.0, "700 to 1350 nm": 5.1}, "mean_interband_ε2_from_800_to_2500_nm": 7.5}, "ground_state": {"method": "r²SCAN", "program": "dft", "energy_above_hull_meV_per_atom": 24, "magnetic_order": "none"}, "notes_on_the_results": {"notes": ["In this method it is a semimetal, whose few free carriers depend on how the Fermi level is smeared. Their plasma energy comes out about 1.5 eV (1.7 across c and 1.1 along c), which is too rough to count as a value, and the plasmon gets none either.", "Up to 8 eV, the mean ε₂ of the transitions between bands has local peaks of 9.2 at 1.3 eV, 12 at 3.2 eV, 13 at 4.7 eV and 10 at 6.0 eV. It is already over 1 at 0.3 eV, the lowest energy that is looked at, so no onset is given.", "At 633 nm, depending on the polarisation, it reflects 27% across c and 36% along c, a contrast of 9 points.", "Between 0.5 and 5 eV, a small sphere of it in water absorbs with its most prominent peak at 1.48 eV, where its cross-section for each volume is 5.9 μm² per μm³ and ε is 6.3 + 4.7i for the polarisation that absorbs most. By 5 eV that cross-section has risen further, to 40. The sphere's plasmon needs ε₁ near −3.5 and a small ε₂.", "From 4.78 eV to 5.14 eV, ε₁ is negative for one polarisation and positive for another, and that is the widest of several such stretches. But to count as hyperbolic it has to be larger in size than ε₂ in both, and no such range is 0.05 eV wide. Within that stretch it comes nearest at 4.92 eV, where ε is 3.1 + 13i across c and −1.1 + 11i along c."]}, "run_times": {"this_property": ["r²SCAN single point with independent-particle optics (4 atoms, 864 k-points, 24 empty bands): 15 min on 4 vCPUs (AMD EPYC)."]}}